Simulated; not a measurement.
{"formula": "Ba5Ta2O9Cl2", "space_group": "P6_3/mmc", "property": "elastic stiffness", "method": {"name": "r²SCAN, from the stresses under strains of about 1% with the atoms relaxed, at 0 K", "program": "dft", "known_error": "In our tests of r²SCAN on semiconductors and insulators without moments, the bulk modulus was typically 6% from the measured one (167 crystals), and the shear modulus 4%, mostly too high (57)."}, "notes": ["The constants are the independent ones, in Voigt's notation, with x along a and y in the plane of a and b.", "The first three moduli are a polycrystal's, as Hill's means of Reuss's and Voigt's bounds, and they give the sound speeds and the Debye temperature. The hydrostatic bulk modulus is a single crystal's, in the limit of zero pressure. The minimum conductivity is Cahill's estimate of what vibrations alone would carry in the same solid fully disordered, at high temperature, and isn't the crystal's.", "An elastically stable crystal can still have unstable vibrations.", "The values leave out spin–orbit coupling.", "The remaining notes are on the crystal's structure and ground state.", "In a wide-gap oxide of Ti, V, Nb, Ta, Mo or W, the gap in r²SCAN is typically 0 to 15% below the measured edge of absorption, by our tests."], "caution": "Some of these results are doubtful; see the notes after them.", "values": {"bulk_modulus_GPa": 55.3, "shear_modulus_GPa": 21.5, "young_modulus_GPa": 57.1, "poisson_ratio": 0.33, "elastically_stable": true, "elastic_constants_GPa": {"C11": 104, "C12": 38.2, "C13": 28.8, "C33": 99.8, "C44": 10.6}, "density_g_per_cm3": 5.45, "hydrostatic_bulk_modulus_GPa": 55.2, "bulk_modulus_bounds_GPa": [55.2, 55.4], "shear_modulus_bounds_GPa": [18.1, 24.9], "universal_anisotropy_index": 1.9, "bulk_over_shear_modulus": 2.57, "young_moduli_along_x_y_z_GPa": [85.9, 85.9, 88.1], "linear_compressibilities_along_x_y_z_per_TPa": [5.68, 5.68, 6.74], "longitudinal_sound_speed_km_per_s": 3.92, "transverse_sound_speed_km_per_s": 1.98, "mean_sound_speed_km_per_s": 2.23, "debye_temperature_K": 239, "minimum_lattice_thermal_conductivity_W_per_m_K": 0.57}, "structure": {"cell": {"a": 5.966, "c": 24.959}, "sites": [["Ba", "2c", "1/3", "2/3", 0.25], ["Ba", "4f", "1/3", "2/3", 0.0822], ["Ba", "4f", "1/3", "2/3", 0.6725], ["Ta", "4e", 0, 0, 0.1898], ["O", "6h", 0.852, 0.704, 0.25], ["O", "12k", 0.1628, 0.3256, 0.1557], ["Cl", "4f", "1/3", "2/3", 0.5473]], "relaxed_in": "r²SCAN", "starting_structure": "a measured one from the Crystallography Open Database"}, "ground_state": {"method": "r²SCAN", "program": "dft", "energy_above_hull_meV_per_atom": 0, "magnetic_order": "none"}, "notes_on_the_results": {"notes": ["The crystal is so anisotropic that its polycrystal's shear modulus, and what follows from that, is only a rough guide."]}, "run_times": {"this_property": ["r²SCAN relaxation in a fixed cell for the elastic constants, 5 runs (36 atoms, 50 k-points): from 20 s (3 steps) to 1.7 min (6 steps) on 16 vCPUs, summing to 4.4 min."]}}